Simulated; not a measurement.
{"material": "monolayer SnSe₂ on Au(111)", "family": "contacts to monolayer semiconductors", "design": {"channel": "SnSe2", "contact": "Au", "face": null}, "system": "monolayer SnSe₂ on Au(111)", "channel": "SnSe₂", "contact": "Au", "contact_structure": "fcc", "contact_face": "(111)", "method": "One unstrained sheet on a slab of the contact, relaxed in r²SCAN+rVV10 by our DFT code, with 0.1 eV of Gaussian smearing, from a structure that the learned potential PET-MAD had chosen and relaxed. The free sheet's HSE06 band edges, with spin–orbit shifts from r²SCAN in VASP, are placed by the electrostatic potential at the sheet's innermost atoms. The values are the cells' weighted mean.", "check_against_measurements": {"summary": "Against published spectra of 18 monolayers on clean conductors (such as those of Bruix et al.), hole barriers were 0.20 eV off (root mean square, and 0.64 at worst), and the change from one channel to another 0.13 eV off, while three monolayer transistors' electron barriers (Xing et al. and Liu et al.) were 0.16 to 0.63 eV under the calculated ones. The change from one contact to another is much less sure: in those spectra it was 0.23 eV off, no better than predicting no change (0.20), and in devices, mostly of thicker flakes that were calculated as one sheet, it was 0.34 eV off against 0.42, a gain that rests on one laboratory's series, with only 5 of 14 large calculated changes measured at half their size or more. One more measured contact gave no result, as its relaxation didn't settle. A later comparison, with one spectrum each of MoSSe, WSSe, PtTe₂, phosphorene, arsenene and PbI₂ (such as that of Sakano et al.), was worse: their hole barriers were 0.38 eV off (0.73 for phosphorene), and a change of channel 0.41 eV, against 0.73 for predicting none. Beyond those, only the dichalcogenides of Mo and W, PtSe₂, InSe and GaSe were compared. The other properties, the metallic compounds and most of the other contacts weren't.", "properties": {"electron barrier": {"bar": "missed, with an error of 0.23 eV in a change of contact in spectra, against 0.20 for predicting no change, though it met the bar in devices and, over all the spectra, for a change of channel", "least_change_taken_as_resolved": "0.45 eV"}, "hole barrier": {"bar": "missed, with an error of 0.23 eV in a change of contact in spectra, against 0.20 for predicting no change, though it met the bar in devices and, over all the spectra, for a change of channel", "least_change_taken_as_resolved": "0.45 eV"}}, "failed": {"a barrier's change between two contacts, against spectra": "an error in a change of 0.23 eV, against a bar of 0.40 and 0.20 for predicting no change, though it beat that against devices"}}, "limits": "This is an ideal, clean and static contact to an undoped sheet, unlike a metal that is evaporated straight onto one. The free sheet's edges are moved rigidly, which leaves out the contact's screening of the gap and the mixing of their states. Barriers read from transistors can be far lower. Only pure Fe, Co and Ni have spin, and no charge density wave is looked for. The sheet can shift one thin slab's work function by up to about 0.3 eV.", "caution": "Some of these results are doubtful; see the notes after them.", "definitions": "The electron barrier is the sheet's conduction edge less the Fermi level, and the hole barrier the Fermi level less its valence edge. The spacing is between the two facing planes of atoms. The work of separation parts the two without letting either relax.", "free_sheet": {"structure": "1T", "lattice_A": [3.816, 3.816], "ionisation_energy_eV": 6.482, "electron_affinity_eV": 5.047}, "values": {"electron_barrier_eV": 0.036, "hole_barrier_eV": 1.399, "work_function_of_slab_underside_eV": 5.275, "vacuum_level_change_on_adding_sheet_eV": -0.218, "rigid_work_of_separation_J_per_m2": 0.725, "spacing_between_outer_planes_A": 2.552}, "cells": [{"contact_thickness": "4 planes", "contact_strains": [-0.0049, -0.0049], "area_A2": 50.45, "weight": 0.5, "values": {"electron_barrier_eV": 0.002, "hole_barrier_eV": 1.433, "work_function_of_slab_underside_eV": 5.255, "vacuum_level_change_on_adding_sheet_eV": -0.226, "rigid_work_of_separation_J_per_m2": 0.736, "spacing_between_outer_planes_A": 2.566}, "largest_force_eV_per_A": 0.005, "structure_from_learned_potential": {"cell_A": [[7.632, 0.0, 0.0], [-3.816, 6.61, 0.0], [0.0, 0.0, 27.211]], "symbols": ["Sn", "Se", "Se", "Sn", "Se", "Se", "Sn", "Se", "Se", "Sn", "Se", "Se", "Au", "Au", "Au", "Au", "Au", "Au", "Au", "Au", "Au", "Au", "Au", "Au", "Au", "Au", "Au", "Au", "Au", "Au", "Au", "Au", "Au", "Au", "Au", "Au", "Au", "Au", "Au", "Au"], "positions_A": [[3.703, 1.463, 18.641], [3.688, 3.682, 20.185], [5.59, 2.551, 17.005], [1.767, 4.772, 18.637], [1.787, 6.976, 20.204], [3.705, 5.905, 17.001], [7.516, 1.466, 18.651], [7.507, 3.666, 20.21], [9.398, 2.574, 16.975], [5.611, 4.787, 18.657], [5.611, 6.988, 20.211], [7.525, 5.87, 16.959], [-0.001, -0.01, 14.37], [2.726, 0.95, 14.316], [0.563, 2.835, 14.348], [-1.625, 4.722, 14.296], [5.466, 1.901, 14.374], [3.274, 3.782, 14.315], [1.082, 5.681, 14.35], [2.726, 5.351, 11.917], [-2.181, 6.295, 11.917], [-0.545, 1.574, 11.917], [4.906, 3.462, 11.917], [4.361, 0.63, 11.917], [2.181, 2.518, 11.917], [0.0, 4.407, 11.917], [1.636, 4.092, 9.482], [4.361, 5.036, 9.482], [5.997, 0.315, 9.482], [3.816, 2.203, 9.482], [-0.545, 5.98, 9.482], [1.09, 1.259, 9.482], [-1.09, 3.148, 9.482], [0.545, 2.833, 7.0], [3.271, 3.777, 7.0], [1.09, 5.666, 7.0], [2.726, 0.944, 7.0], [-1.636, 4.721, 7.0], [7.632, 0.0, 7.0], [5.452, 1.888, 7.0]]}, "structure_after_dft": {"cell_A": [[7.632, 0.0, 0.0], [-3.816, 6.61, 0.0], [0.0, 0.0, 27.211]], "symbols": ["Sn", "Se", "Se", "Sn", "Se", "Se", "Sn", "Se", "Se", "Sn", "Se", "Se", "Au", "Au", "Au", "Au", "Au", "Au", "Au", "Au", "Au", "Au", "Au", "Au", "Au", "Au", "Au", "Au", "Au", "Au", "Au", "Au", "Au", "Au", "Au", "Au", "Au", "Au", "Au", "Au"], "positions_A": [[3.708, 1.471, 18.519], [3.677, 3.68, 20.085], [5.603, 2.582, 16.892], [1.76, 4.771, 18.515], [1.79, 6.979, 20.086], [3.702, 5.874, 16.89], [7.518, 1.464, 18.512], [7.513, 3.656, 20.102], [9.415, 2.574, 16.845], [5.606, 4.79, 18.56], [5.61, 6.996, 20.104], [7.503, 5.875, 16.856], [0.011, 0.006, 14.317], [2.731, 0.941, 14.297], [0.538, 2.839, 14.32], [-1.636, 4.721, 14.282], [5.445, 1.879, 14.316], [3.276, 3.777, 14.293], [1.099, 5.656, 14.315], [2.726, 5.351, 11.92], [-2.181, 6.295, 11.92], [-0.545, 1.574, 11.92], [4.906, 3.462, 11.92], [4.361, 0.63, 11.92], [2.181, 2.518, 11.92], [0.0, 4.407, 11.92], [1.636, 4.092, 9.549], [4.361, 5.036, 9.549], [5.997, 0.315, 9.549], [3.816, 2.203, 9.549], [-0.545, 5.98, 9.549], [1.09, 1.259, 9.549], [-1.09, 3.148, 9.549], [0.545, 2.833, 7.136], [3.271, 3.777, 7.136], [1.09, 5.666, 7.136], [2.726, 0.944, 7.136], [-1.636, 4.721, 7.136], [7.632, 0.0, 7.136], [5.452, 1.888, 7.136]]}}, {"contact_thickness": "5 planes", "contact_strains": [-0.0049, -0.0049], "area_A2": 50.45, "weight": 0.5, "values": {"electron_barrier_eV": 0.07, "hole_barrier_eV": 1.365, "work_function_of_slab_underside_eV": 5.295, "vacuum_level_change_on_adding_sheet_eV": -0.209, "rigid_work_of_separation_J_per_m2": 0.715, "spacing_between_outer_planes_A": 2.538}, "largest_force_eV_per_A": 0.013, "structure_from_learned_potential": {"cell_A": [[7.632, 0.0, 0.0], [-3.816, 6.61, 0.0], [0.0, 0.0, 29.656]], "symbols": ["Sn", "Se", "Se", "Sn", "Se", "Se", "Sn", "Se", "Se", "Sn", "Se", "Se", "Au", "Au", "Au", "Au", "Au", "Au", "Au", "Au", "Au", "Au", "Au", "Au", "Au", "Au", "Au", "Au", "Au", "Au", "Au", "Au", "Au", "Au", "Au", "Au", "Au", "Au", "Au", "Au", "Au", "Au", "Au", "Au", "Au", "Au", "Au"], "positions_A": [[1.79, 4.797, 21.081], [1.812, 7.001, 22.649], [3.727, 5.928, 19.447], [-0.088, 8.101, 21.086], [-0.107, 10.319, 22.632], [1.797, 9.188, 19.448], [5.634, 4.813, 21.104], [5.636, 7.016, 22.656], [7.547, 5.896, 19.409], [3.723, 8.102, 21.095], [3.713, 10.301, 22.656], [5.606, 9.208, 19.422], [0.002, -0.006, 16.81], [2.728, 0.953, 16.757], [0.564, 2.84, 16.787], [-1.624, 4.725, 16.735], [5.468, 1.905, 16.811], [3.274, 3.785, 16.757], [1.083, 5.686, 16.789], [2.726, 5.351, 14.352], [-2.181, 6.295, 14.352], [-0.545, 1.574, 14.352], [4.906, 3.462, 14.352], [4.361, 0.63, 14.352], [2.181, 2.518, 14.352], [0.0, 4.407, 14.352], [1.636, 4.092, 11.925], [4.361, 5.036, 11.925], [5.997, 0.315, 11.925], [3.816, 2.203, 11.925], [-0.545, 5.98, 11.925], [1.09, 1.259, 11.925], [-1.09, 3.148, 11.925], [0.545, 2.833, 9.486], [3.271, 3.777, 9.486], [1.09, 5.666, 9.486], [2.726, 0.944, 9.486], [-1.636, 4.721, 9.486], [7.632, 0.0, 9.486], [5.452, 1.888, 9.486], [-0.545, 1.574, 7.0], [2.181, 2.518, 7.0], [0.0, 4.407, 7.0], [-2.181, 6.295, 7.0], [4.906, 3.462, 7.0], [2.726, 5.351, 7.0], [4.361, 0.63, 7.0]]}, "structure_after_dft": {"cell_A": [[7.632, 0.0, 0.0], [-3.816, 6.61, 0.0], [0.0, 0.0, 29.656]], "symbols": ["Sn", "Se", "Se", "Sn", "Se", "Se", "Sn", "Se", "Se", "Sn", "Se", "Se", "Au", "Au", "Au", "Au", "Au", "Au", "Au", "Au", "Au", "Au", "Au", "Au", "Au", "Au", "Au", "Au", "Au", "Au", "Au", "Au", "Au", "Au", "Au", "Au", "Au", "Au", "Au", "Au", "Au", "Au", "Au", "Au", "Au", "Au", "Au"], "positions_A": [[1.776, 4.798, 20.904], [1.812, 7.004, 22.48], [3.722, 5.901, 19.282], [-0.083, 8.11, 20.909], [-0.123, 10.319, 22.478], [1.812, 9.219, 19.28], [5.626, 4.818, 20.958], [5.636, 7.025, 22.499], [7.52, 5.903, 19.233], [3.724, 8.098, 20.906], [3.716, 10.289, 22.499], [5.62, 9.21, 19.23], [0.01, 0.007, 16.726], [2.732, 0.943, 16.711], [0.537, 2.837, 16.73], [-1.639, 4.722, 16.697], [5.443, 1.881, 16.725], [3.274, 3.779, 16.71], [1.099, 5.654, 16.728], [2.726, 5.351, 14.339], [-2.181, 6.295, 14.339], [-0.545, 1.574, 14.339], [4.906, 3.462, 14.339], [4.361, 0.63, 14.339], [2.181, 2.518, 14.339], [0.0, 4.407, 14.339], [1.636, 4.092, 11.969], [4.361, 5.036, 11.969], [5.997, 0.315, 11.969], [3.816, 2.203, 11.969], [-0.545, 5.98, 11.969], [1.09, 1.259, 11.969], [-1.09, 3.148, 11.969], [0.545, 2.833, 9.597], [3.271, 3.777, 9.597], [1.09, 5.666, 9.597], [2.726, 0.944, 9.597], [-1.636, 4.721, 9.597], [7.632, 0.0, 9.597], [5.452, 1.888, 9.597], [-0.545, 1.574, 7.189], [2.181, 2.518, 7.189], [0.0, 4.407, 7.189], [-2.181, 6.295, 7.189], [4.906, 3.462, 7.189], [2.726, 5.351, 7.189], [4.361, 0.63, 7.189]]}}], "notes_on_the_results": {"notes": ["in the slab's own method the sheet's conduction edge lies at −0.15 eV from the Fermi level, so with 0.1 eV of smearing electrons enter that band and hold the Fermi level there; the electron barrier uses HSE06's edge with its spin–orbit shift, which lies at +0.19 eV from that one", "some of the sheet's atoms lie about a bond's length from the contact's, so mixed states may lie in its gap"]}, "run_times": ["starting structure from the learned potential PET-MAD, 2 runs (40 to 47 atoms): 18 to 30 s each on 16 vCPUs (AMD EPYC).", "r²SCAN+rVV10 relaxation in our DFT code, 2 runs (40 to 47 atoms): 146 to 338 s each on 16 vCPUs (AMD EPYC, Intel Xeon).", "r²SCAN+rVV10 single point in our DFT code, 2 runs (40 to 47 atoms): 103 to 164 s each on 16 vCPUs (AMD EPYC).", "r²SCAN+rVV10 single points on the whole and its two parts in our DFT code, 2 runs (40 to 47 atoms): 102 to 137 s each on 16 vCPUs (AMD EPYC)."]}